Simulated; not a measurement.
{"formula": "Ba8Pd2In3", "space_group": "C2/m", "property": "electric field gradients and quadrupole couplings", "method": {"name": "r²SCAN", "program": "our DFT code", "known_error": "These runs use our DFT code's usual PAW data, as the ground state did."}, "notes": ["The gradients are for atoms at rest. Vzz is the tensor's principal value of largest size. A coupling is the size of eQVzz/h, for the isotope's tabulated quadrupole moment Q (Stone, IAEA, INDC(NDS)-0833, 2021). A site's number counts its element's sites in the structure's order.", "Spin–orbit coupling is left out, which can move the gradients at and beside In. In our tests it moved some heavy elements' by next to nothing, and Bi's in Bi₂Se₃ by over half."], "caution": "Some of these results are doubtful; see the notes after them.", "structure": {"cell": {"a": 17.627, "b": 9.854, "c": 6.247, "beta": 98.2}, "sites": [["Ba", "4i", 0.1025, 0, 0.5556], ["Ba", "4i", 0.3093, 0, 0.433], ["Ba", "8j", 0.1261, 0.2722, 0.0387], ["Pd", "4i", 0.2397, 0, 0.9362], ["In", "2a", 0, 0, 0], ["In", "4h", 0, 0.3442, 0.5]], "relaxed_in": "r²SCAN", "starting_structure": "a calculated one from the Alexandria database"}, "values": {"sites": {"Ba1": {"Vzz_1e21_V_per_m2": 11.1, "asymmetry": 0.12, "isotope": "137Ba", "quadrupole_coupling_size_MHz": 63.5, "highest_NQR_line_MHz": 31.8}, "Ba2": {"Vzz_1e21_V_per_m2": 2.66, "asymmetry": 0.69, "isotope": "137Ba", "quadrupole_coupling_size_MHz": 15.2, "highest_NQR_line_MHz": 8.16}, "Ba3": {"Vzz_1e21_V_per_m2": -6.27, "asymmetry": 0.69, "isotope": "137Ba", "quadrupole_coupling_size_MHz": 35.8, "highest_NQR_line_MHz": 19.3}, "Pd": {"Vzz_1e21_V_per_m2": 6.62, "asymmetry": 0.41, "isotope": "105Pd", "quadrupole_coupling_size_MHz": 106, "highest_NQR_line_MHz": 30.7}, "In1": {"Vzz_1e21_V_per_m2": -10.2, "asymmetry": 0.63, "Vzz_axis": "at 85° to its shortest bond (to Ba)", "isotope": "115In", "quadrupole_coupling_size_MHz": 190, "highest_NQR_line_MHz": 30.6}, "In2": {"Vzz_1e21_V_per_m2": -10.7, "asymmetry": 0.66, "Vzz_axis": "at 90° to its shortest bond (to In)", "isotope": "115In", "quadrupole_coupling_size_MHz": 199, "highest_NQR_line_MHz": 32.0}}}, "ground_state": {"method": "r²SCAN", "program": "our DFT code", "energy_above_hull_meV_per_atom": 97, "magnetic_order": "ferromagnetic", "kind_of_order_is_decided_in_this_method": false}, "notes_on_the_results": {"notes": ["By Löwdin's projections in our DFT code, In1's p orbital along the axis of Vzz holds 0.77 electrons, and the two across it 0.68 each on average; In2's p orbital along the axis of Vzz holds 0.84 electrons, and the two across it 0.67 each on average. These counts move charge from anions to cations, so they compare only between sites with like neighbours, and to about 0.03 electron. In our tests an imbalance of under 0.2 electron followed the gradient poorly.", "The gradient at Pd is what is left of large parts that cancel. In our repeats of gradients over 0.3 × 10²¹ V/m² that passed our other checks, our DFT code's and VASP's sizes differed by over a quarter at 3 of 36 sites of Pd.", "At Ba1, Ba2, Ba3 and Pd, a coarser mesh of k-points may change the gradient by up to a quarter, or by 0.04 × 10²¹ V/m² where it is small.", "The remaining notes are on the crystal's structure and ground state.", "The magnetic order is undecided, since no order with opposed spins was tried. DFT often gives a metal weak moments that the real one lacks, so this one's may not be real."]}, "run_times": {"this_property": ["Our DFT code, r²SCAN single point with electric field gradients (13 atoms, 384 k-points, spin-polarised): 5.6 min on 16 vCPUs (Intel Xeon).", "Our DFT code, r²SCAN single point with electric field gradients on a coarser k-mesh as a check (13 atoms, 175 k-points, spin-polarised): 3.5 min on 16 vCPUs (Intel Xeon).", "Our DFT code, r²SCAN single point, 2 runs (13 atoms, 175 k-points, spin-polarised): 2.0 to 2.1 min each on 16 vCPUs (AMD EPYC).", "Together these used 3.5 vCPU-hours."]}}